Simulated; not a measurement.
{"formula": "MgSeO4", "space_group": "Pnma", "property": "lattice thermal conductivity", "of": {"temperature_K": 600}, "method": {"name": "the phonons' Boltzmann equation with three-phonon, four-phonon and isotope scattering, and wave-like tunnelling between branches, on forces from r²SCAN", "program": "The DFT code, phono3py 4.13 and FourPhonon 1.3, with our own scripts for the force constants", "known_error": "In our tests near 300 K, some in PBEsol, crystals that were too anharmonic for this method or had imaginary modes came out at 0.3 to 4 times the measured value."}, "notes": ["The crystal is taken as perfectly ordered, and any mixing of its elements on one kind of site, as in a solid solution, would usually lower the conductivity, and greatly if their masses differ widely.", "An element's sites are numbered in the order in which the structure lists them.", "Wavevectors q are in the reciprocal axes of the conventional cell.", "The remaining notes are on the crystal's structure and ground state.", "The gap in r²SCAN is typically 20 to 30% too narrow, by our tests."], "caution": "Some of these results are doubtful; see the notes after them.", "values": {"conductivity_W_per_m_K": null}, "structure": {"cell": {"a": 9.035, "b": 6.712, "c": 4.918}, "sites": [["Mg", "4a", 0, 0, 0], ["Se", "4c", 0.1808, 0.25, 0.4756], ["O", "4c", 0.1219, 0.25, 0.7941], ["O", "4c", 0.3644, 0.25, 0.4444], ["O", "8d", 0.1247, 0.0467, 0.3281]], "relaxed_in": "r²SCAN", "starting_structure": "a calculated one from the Materials Project"}, "ground_state": {"method": "r²SCAN", "program": "dft", "energy_above_hull_meV_per_atom": 0, "magnetic_order": "none"}, "notes_on_the_results": {"notes": ["The conductivity isn't settled, since at 600 K the calculated widths of its phonons are on average 8.5% of their frequencies, and we trust this perturbation theory only up to 8%. Without four-phonon scattering, whose calculated rates are unsure once they are so high, the mean width would be 5.6%. The fitted force constants give no imaginary phonon.", "The solution itself came to 1.81 W/(m K), as a mean over directions. That and the figures below may be far off, and count as no values. In our tests, crystals that were too anharmonic mostly came out at 0.4 to 0.9 times their measured conductivities, but CuI at 4 times. The force constants were fitted to the forces in 58 randomly displaced supercells, with Born charges found by perturbation theory with r²SCAN.", "By direction, the solution came to 2.21 W/(m K) along a, 1.58 along b and 1.62 along c.", "The heat capacity is 2.99 MJ/(m³ K). In displacements as large as classical thermal motion's, the cubic forces are 22% of the harmonic ones. The strongest bonds set that figure, which says little of a loosely held atom. Over all the modes, most of which carry little heat, the phonons' widths are on average 8.5% of their frequencies, and would be 5.6% without four-phonon scattering. Four-phonon collisions make 18% of the scattering of those that carry the heat.", "Half of the heat is carried by phonons below 68 cm⁻¹, and nine tenths below 299, in a spectrum that reaches 988 and whose widest gap runs from 572 to 809. Half is carried by free paths of over 5.9 nm, in modes that hold 0.72% of the heat capacity. Half is carried by phonons that are faster than 3.0 km/s, and half by those that live longer than 1.9 ps. These medians follow whichever modes still carry the heat, so more scattering can raise them.", "By frequency, in steps of 50 cm⁻¹ from zero, the shares of the heat are 27, 40, 12, 6, 3, 2, 3, 1 and 2%, with 4% above 450. By branch, counted from the lowest at each wavevector, the first 6 carry 24, 13, 24, 5, 6 and 1%, and the other 66 together 28%.", "These are the 8 modes with the largest shares of the heat on this mesh of 225 wavevectors, each with its number of equivalent wavevectors, its frequency, speed and lifetime, and their joint share: branch 3 at q = (1/5, 0, 0), ×2, 50 cm⁻¹, 6.6 km/s, 13 ps, 10.0%; branch 3 at q = (1/5, 0, 1/9), ×4, 63 cm⁻¹, 5.5 km/s, 4.8 ps, 4.6%; branch 3 at q = (0, 0, 1/9), ×2, 41 cm⁻¹, 5.3 km/s, 6.9 ps, 3.4%; branch 1 at q = (1/5, 0, 1/9), ×4, 34 cm⁻¹, 3.2 km/s, 9.7 ps, 3.1%; branch 1 at q = (1/5, 1/5, 1/9), ×8, 46 cm⁻¹, 3.0 km/s, 4.6 ps, 2.7%; branch 1 at q = (0, 0, 1/9), ×2, 25 cm⁻¹, 3.3 km/s, 14 ps, 2.6%; branch 1 at q = (0, 1/5, 1/9), ×4, 39 cm⁻¹, 3.0 km/s, 6.8 ps, 2.4%; branch 5 at q = (2/5, 0, 0), ×2, 98 cm⁻¹, 6.2 km/s, 3.5 ps, 1.9%. The modes nearest Γ also stand for the longer waves that the mesh misses, so their shares, and those of the lowest frequencies, depend on the mesh. The four-phonon rates are sampled at random, so the lifetime and share of a mode that is scattered mostly that way can be far off.", "It would be 19% higher without four-phonon scattering, the same with one isotope of each element, and the same by relaxation times, which treat every collision as resisting the flow. Tunnelling between modes gives 37% of it, or 0.68 W/(m K), which is left out of the shares of the heat above. Our own correction for the longest sound waves, which phono3py's mesh samples poorly, gives 9% of the conductivity. In grains of 100 nm, whose walls scatter every phonon, it is 1.64 W/(m K), or 91% as much. Of the heat in those grains, tunnelling aside, half is carried below 77 cm⁻¹ and nine tenths below 324, and the lowest three branches carry 55%. With the bulk crystal's tunnelling, the conductivity within such a grain is 1.92 W/(m K) along a, 1.53 along b and 1.49 along c. Tunnelling isn't calculated again for the mean values without four-phonon scattering, with one isotope of each element and in grains, but is held at 0.68 W/(m K).", "By the fitted force constants, the lowest optical mode at Γ is 65 cm⁻¹, moving the atoms mostly along c, with 45% of its kinetic energy on O (29% on O3 and 15% on O1), 41% on Se and 14% on Mg; and the lowest mode of the waves that double the cell, at q = (1/2, 0, 0), is 50 cm⁻¹, moving the atoms mostly along c, with 45% of its kinetic energy on Se, 41% on O (25% on O3 and 12% on O1) and 14% on Mg.", "At 600 K its phonons are strongly damped. Heat then also shifts their frequencies, which is left out, and can change the value by a third or more.", "A separate calculation of its harmonic spectrum, by frozen waves, found no imaginary mode at its own wavevectors."]}, "run_times": {"this_property": ["Drawing of randomly displaced supercells: 3 s on 4 vCPUs (AMD EPYC).", "r²SCAN single point, 60 runs: from 8 s (72 atoms, 4 k-points) to 30 s (120 atoms, 6 k-points) on 16 vCPUs (AMD EPYC), summing to 16 min.", "r²SCAN single point, 2 runs (96 atoms, 2 k-points): 26 to 27 s each on 4 vCPUs (AMD EPYC).", "r²SCAN DFPT permittivity and Born charges with their ground state (24 atoms, 36 k-points, further k-points of its own for the field's response): 18 s on 16 vCPUs (AMD EPYC).", "phono3py and FourPhonon, phonon Boltzmann transport with three-phonon scattering and randomly sampled four-phonon processes, after a fit of force constants to given forces (24 atoms, 225 three-phonon q-points): 5.2 min on 16 vCPUs (AMD EPYC).", "Together these used 5.8 vCPU-hours."]}}